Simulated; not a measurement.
{"formula": "CuBSeS", "space_group": "Cc", "property": "dielectric response", "method": {"name": "r²SCAN perturbation theory, at 0 K", "program": "dft"}, "notes": ["Our six compounds of Cu had electronic permittivities 15 to 38% too high.", "The indices and the reflectance, at normal incidence, hold well below the gap and above the vibrations, and the polarisability is by Clausius and Mossotti's relation. A single permittivity is a mean over directions, and the single index and the reflectance follow from the mean electronic permittivity. The principal indices are listed lowest first, and the birefringence is their spread.", "Tensors have x along a and y in the plane of a and b, and a Born tensor is that of the atom at its site's listed position, with a row for each direction of the field.", "The listed frequencies are harmonic, at Γ and transverse, with each degenerate set given once. Stability away from Γ wasn't calculated.", "The static permittivity is for a cell that keeps its shape, so it leaves out any part from a piezoelectric strain.", "The remaining notes are on the crystal's structure and ground state.", "r²SCAN puts Cu's and Ag's filled d levels too high, so such a compound's gap is typically 0.6 to 1.1 eV too narrow, and can close."], "caution": "Some of these results are doubtful; see the notes after them.", "values": {"static_permittivity": 9.55, "electronic_permittivity": 8.36, "ionic_permittivity": 1.2, "refractive_index": 2.89, "principal_refractive_indices": [2.83, 2.902, 2.94], "birefringence": 0.11, "reflectance_below_the_gap": 0.236, "electronic_polarisability_Å3_per_formula_unit": 10.5, "static_permittivity_tensor": [[9.56, 0, 0.28], [0, 9.56, 0], [0.28, 0, 9.54]], "electronic_permittivity_tensor": [[8.46, 0, 0.29], [0, 8.42, 0], [0.29, 0, 8.19]], "born_charges_e": [{"site": "Cu", "mean": 0.61, "tensor": [[0.69, 0.12, -0.06], [-0.18, 0.68, -0.16], [-0.08, -0.15, 0.45]]}, {"site": "B", "mean": 1.78, "tensor": [[1.7, -0.08, 0.03], [0.06, 1.71, 0.11], [0.07, 0.02, 1.92]]}, {"site": "Se", "mean": -1.08, "tensor": [[-1.12, 0.2, -0.39], [0.27, -1.11, 0.33], [-0.36, 0.25, -1.0]]}, {"site": "S", "mean": -1.3, "tensor": [[-1.27, -0.25, 0.42], [-0.22, -1.28, 0.44], [0.38, 0.46, -1.36]]}], "infrared_active_frequencies_cm-1": [90, 91, 121, 146, 173, 182, 220, 222, 230, 257, 315, 316, 337, 340, 376, 505, 540, 557, 591, 620, 630], "permittivity_that_each_adds": [0.02, 0.02, 0.02, 0.01, 0.08, 0.09, 0.01, 0.01, 0.0, 0.0, 0.0, 0.01, 0.02, 0.0, 0.0, 0.33, 0.04, 0.12, 0.06, 0.2, 0.15], "other_optical_frequencies_cm-1": [], "highest_polar_longitudinal_frequency_cm-1": 649}, "structure": {"cell": {"a": 7.272, "b": 7.272, "c": 5.846, "beta": 127.08}, "sites": [["Cu", "4a", 0, 0.137, 0], ["B", "4a", 0.0228, 0.385, 0.5011], ["Se", "4a", 0.165, 0.1479, 0.7502], ["S", "4a", 0.1161, 0.4019, 0.2516]], "relaxed_in": "r²SCAN", "starting_structure": "a calculated one from the Open Quantum Materials Database"}, "ground_state": {"method": "r²SCAN", "program": "dft", "energy_above_hull_meV_per_atom": 35, "magnetic_order": "none"}, "notes_on_the_results": {"notes": ["The k-mesh may be coarse for the vibrations. It wasn't refined further, since a small error in their forces would change the static permittivity by under 4%.", "Of the 1.20 that the ions add to the mean permittivity, 0.33 comes from the vibration at 505 cm⁻¹ (kinetic energy 88% B), 0.20 from that at 620 cm⁻¹ (86% B and 13% S) and 0.15 from that at 630 cm⁻¹ (87% B and 12% S). The polar vibrations' mean frequency, weighted by what each adds and taken over inverse squares, is 348 cm⁻¹. That leaves out those under 173 cm⁻¹, which together add only 0.06.", "The lowest optical vibration's kinetic energy is 67% Cu and 25% Se, and the highest one's 87% B and 12% S."], "on_the_method": {"known_error": "In our tests against measurements, in r²SCAN, electronic permittivities over 5, in transition metals' compounds, were typically 16% too high (12 crystals), and static ones under 20 in those compounds were 13% off (10, mostly measured at room temperature)."}}, "run_times": {"this_property": ["r²SCAN DFPT Γ-point phonons, permittivity and Born charges with their ground state (8 atoms, 120 k-points, further k-points of its own for the field's response): 44 s on 16 vCPUs (AMD EPYC)."]}}